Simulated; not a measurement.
{"reaction": "Sc(MeCp)3 + HF → Sc(MeCp)2F + MeCpH", "what": "Exchange of MeCp in tris(methylcyclopentadienyl)scandium with HF, in the gas", "ligands": {"MeCp": "methylcyclopentadienyl"}, "about": "Each species is calculated as one uncharged molecule in vacuum, in its lowest form found, whatever its form in a real solid, liquid or vapour. Molecules are chosen to fill series, and some have never been made.", "series": ["Exchange of MeCp in Sc(MeCp)3 with a co-reactant, in the gas"], "method": {"program": "The DFT code, in Gaussian basis sets, with all electrons and scalar relativity (X2C).", "structures": "Shapes, conformers and spins were searched with the learned potential OrbMol-v2. The lowest few of each spin were then relaxed in PBE0-D3(BJ), which also gave the harmonic vibrations. That used x2c-TZVPPall on C and H, and the energies' basis on other atoms.", "energies": "Single points on those structures, each with a search for lower electronic states, in x2c-TZVPPall (quadruple zeta from K on) with added diffuse functions, and with no counterpoise correction. Open shells are unrestricted, and so is a singlet where that lowers it. Each species has the spin that is lowest in ωB97M-V, which is the main method. ωB97M(2) is a double hybrid.", "CCSD(T)": "On restricted Hartree–Fock orbitals, in x2c-TZVPPall, plus MP2's change on going to x2c-QZVPPall with added diffuse functions. Hf to Hg instead have cc-pwCVTZ-PP and cc-pwCVQZ-PP, with core potentials. The valence is correlated, with any shells just under it, and the rest is frozen. It isn't extrapolated to a complete basis.", "thermal_terms": "An ideal gas at 1 bar, of rigid rotors with PBE0-D3(BJ)'s unscaled harmonic vibrations. The entropy of modes under about 100 cm⁻¹ is damped by Grimme's formula. Only one conformer counts, so entropies and free energies of floppy molecules are rough. All the methods share these terms, and the spin–orbit shift.", "charges_and_bond_orders": "Intrinsic charges and spin populations come from the DFT code's own form of intrinsic atomic orbitals, and bond orders are Wiberg–Mayer indices in similar orbitals.", "spin_orbit_coupling": "Only degenerate radicals' first-order lowering is counted, from their PBE0 orbitals, or for a free atom from the DFT code's built-in PBE atom."}, "check_against_measurements": "This reaction counts as unchecked, as the check had too few cases like it. On 30 measured exchange enthalpies (nearly all the mean, per ligand, of replacing all of a centre's halides, methyls or hydrides with HF or water), ωB97M-V is off by a mean of 5 kJ/mol (11%), and passes the marks that were set beforehand.", "check_of_the_search": "Of 139 random reactions that were searched again, with 2.5 times the effort and other random starts, 0 of 263 species and 2 of 32 saddles came out over 4 kJ/mol lower. The largest fall in a barrier was 41 kJ/mol (13%). The reaction enthalpies moved by a mean of 0.1 kJ/mol (0.04%). That leaves out 1 whose repeat hadn't ended.", "products_less_reactants": {"enthalpy_at_298_K_kJ_per_mol": {"ωB97M-V": -107.9, "PBE0-D3(BJ)": -103.2, "r²SCAN-D4": -114.7, "ωB97M(2)": -102.0, "CCSD(T)": -101.2}, "agreement": "The 5 values agree on its sign. They span 14 kJ/mol, or 13% of ωB97M-V's.", "its_parts_kJ_per_mol": {"ωB97M-V electronic energy": -106.7, "spin–orbit shift": 0.0, "PBE0-D3(BJ) zero-point energy": 3.0, "heating to 298 K": -4.2}, "PBE0-D3(BJ)_entropy_at_298_K_J_per_mol_K": 59, "ωB97M-V_Gibbs_energy_at_1_bar_kJ_per_mol": {"298 K": -126, "500 K": -138, "700 K": -149}, "D3(BJ)_dispersion's_part_of_PBE0's_value_kJ_per_mol": 31.6}, "barrier": {"path": "One step, in the reactant's spin, in which one molecule of the co-reactant binds to the centre, and passes a hydrogen to the leaving ligand's donor atom. No other mechanism was searched, and one may be faster. Any complex of the two reactants isn't calculated here. Where a Lewis acid meets a base such as NH3 or H2O, the barrier from their complex can be higher by 100 kJ/mol or more.", "no_result": "The learned potential OrbMol-v2 found a saddle point, but neither PBE0-D3(BJ) nor ωB97M-V gave one from it that joins these reactants and products. That doesn't show that there is none."}, "species": [{"species": "Sc(MeCp)3", "name": "tris(methylcyclopentadienyl)scandium", "formula": "C18H21Sc", "spin": "singlet", "starts_relaxed": {"by the learned potential": 40, "by DFT, until clearly higher": 2}, "in_PBE0-D3(BJ)": {"bonds_to_the_centre": [{"ligand": "MeCp", "count": 3, "binds": "by 5 of its 5 possible donor atoms", "distances_Å": {"Sc–C": [2.497, 2.502, 2.564, 2.592, 2.649]}, "sum_of_those_bonds'_orders": 0.96, "ligand's_intrinsic_charge_e": -0.44}], "angles_degrees": {"MeCp–Sc–MeCp": [120]}, "centre's_charge_e": {"intrinsic": 1.32, "Bader": 1.82}, "dipole_moment_D": 0.82, "highest_filled_level_eV": -5.19, "orbital_gap_eV": 3.87, "zero_point_energy_kJ_per_mol": 881.1, "entropy_at_298_K_J_per_mol_K": 575, "strongest_harmonic_infrared_bands_[cm⁻¹,km/mol]": [[330, 114], [798, 282], [806, 75], [873, 117], [3040, 99]], "atoms_Å": "Sc 0.000 0.000 0.000; C -0.693 0.794 -2.270; C -1.369 1.691 -1.409; C -2.849 1.819 -1.268; C -0.390 2.495 -0.802; C 0.877 2.070 -1.234; C 0.689 1.030 -2.168; H -1.174 0.077 -2.916; H -3.261 2.472 -2.042; H -3.128 2.246 -0.303; H -3.349 0.852 -1.364; H -0.580 3.268 -0.074; H 1.827 2.488 -0.931; H 1.468 0.517 -2.708; C -1.023 1.344 1.846; C -1.316 0.014 2.232; C -2.680 -0.583 2.346; C -0.097 -0.592 2.580; C 0.943 0.326 2.363; C 0.366 1.539 1.933; H -1.758 2.082 1.568; H -3.355 -0.194 1.580; H -2.655 -1.670 2.252; H -3.127 -0.352 3.316; H 0.022 -1.615 2.900; H 1.995 0.147 2.529; H 0.899 2.451 1.717; C -0.326 -2.463 0.302; C -0.763 -2.254 -1.028; C -2.153 -2.460 -1.534; C 0.372 -1.922 -1.787; C 1.487 -1.870 -0.935; C 1.059 -2.233 0.360; H -0.958 -2.780 1.117; H -2.347 -1.871 -2.432; H -2.324 -3.509 -1.792; H -2.899 -2.187 -0.785; H 0.371 -1.683 -2.838; H 2.499 -1.629 -1.225; H 1.688 -2.322 1.231"}}, {"species": "HF", "name": "hydrogen fluoride", "formula": "HF", "smiles": "F", "spin": "singlet"}, {"species": "Sc(MeCp)2F", "name": "fluorobis(methylcyclopentadienyl)scandium", "formula": "C12H14FSc", "spin": "singlet", "starts_relaxed": {"by the learned potential": 32, "by DFT, until clearly higher": 3}, "in_PBE0-D3(BJ)": {"bonds_to_the_centre": [{"ligand": "MeCp", "count": 2, "binds": "by 5 of its 5 possible donor atoms", "distances_Å": {"Sc–C": [2.454, 2.457, 2.461, 2.466, 2.489]}, "sum_of_those_bonds'_orders": 1.02, "ligand's_intrinsic_charge_e": -0.42}, {"ligand": "F", "count": 1, "distances_Å": {"Sc–F": 1.88}, "bond_order": 0.72, "relaxed_force_constant_N_per_m": 282, "ligand's_intrinsic_charge_e": -0.57}], "angles_degrees": {"F–Sc–MeCp": [111], "MeCp–Sc–MeCp": [137]}, "centre's_charge_e": {"intrinsic": 1.41, "Bader": 1.92}, "dipole_moment_D": 1.48, "highest_filled_level_eV": -6.28, "orbital_gap_eV": 4.87, "zero_point_energy_kJ_per_mol": 592.2, "entropy_at_298_K_J_per_mol_K": 495, "strongest_harmonic_infrared_bands_[cm⁻¹,km/mol]": [[421, 111], [606, 100], [798, 192], [859, 73], [3050, 68]], "atoms_Å": "Sc 0.000 0.000 0.000; C -0.826 -1.628 -1.650; C -1.536 -1.904 -0.458; C -3.003 -1.749 -0.241; C -0.589 -2.335 0.492; C 0.690 -2.352 -0.116; C 0.540 -1.924 -1.446; H -1.269 -1.278 -2.572; H -3.206 -1.135 0.637; H -3.479 -2.722 -0.097; H -3.476 -1.272 -1.099; H -0.810 -2.604 1.515; H 1.615 -2.649 0.357; H 1.329 -1.820 -2.175; C 0.829 2.220 -0.653; C 1.071 2.125 0.733; C 0.440 2.951 1.801; C 2.010 1.084 0.914; C 2.373 0.570 -0.351; C 1.634 1.267 -1.322; H 0.140 2.910 -1.120; H 0.766 3.991 1.732; H 0.714 2.583 2.791; H -0.648 2.927 1.725; H 2.405 0.761 1.868; H 3.076 -0.228 -0.535; H 1.678 1.108 -2.390; F -1.484 0.689 0.925"}}, {"species": "MeCpH", "name": "1-methylcyclopentadiene", "formula": "C6H8", "smiles": "CC1=CC=CC1", "spin": "singlet"}], "run_times": ["search over shapes, conformers and spins, with the learned potential OrbMol-v2, 4 runs (2 to 40 atoms): 10 to 355 s each on 4 vCPUs (AMD EPYC).", "PBE0-D3(BJ) relaxations and vibrations, in the DFT code, 2 runs (28 to 40 atoms): 453 to 1,259 s each on 16 vCPUs (AMD EPYC, Intel Xeon).", "single points in four functionals, with PBE0's charges and bond orders, in the DFT code, 2 runs (28 to 40 atoms): 278 to 351 s each on 16 vCPUs (AMD EPYC).", "PBE0-D3(BJ) relaxations and vibrations, in the DFT code, 2 runs (2 to 14 atoms): 4 to 38 s each on 4 vCPUs (AMD EPYC).", "single points in four functionals, with PBE0's charges and bond orders, in the DFT code, 2 runs (2 to 14 atoms): 9 to 54 s each on 4 vCPUs (AMD EPYC).", "CCSD(T) in a triple-zeta basis, and MP2 in a quadruple-zeta one, in the DFT code, 2 runs (28 to 40 atoms): 65 to 213 s each on one H200.", "CCSD(T) in a triple-zeta basis, and MP2 in a quadruple-zeta one, in the DFT code (2 atoms): 3 s on 4 vCPUs (AMD EPYC).", "CCSD(T) in a triple-zeta basis, and MP2 in a quadruple-zeta one, in the DFT code (14 atoms): 27 s on 16 vCPUs (AMD EPYC).", "search for the saddle point, with the learned potential OrbMol-v2 (42 atoms): 2,220 s on 4 vCPUs (AMD EPYC).", "PBE0-D3(BJ) saddle search and vibrations, in the DFT code (42 atoms): 1,966 s on 16 vCPUs (AMD EPYC).", "ωB97M-V saddle search, relaxations and vibrations, in the DFT code (42 atoms): 232 s on one H200."]}